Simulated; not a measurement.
{"formula": "La4N2S3", "space_group": "C2/m", "property": "band gap under pressure", "method": {"name": "r²SCAN+rVV10, from cells of slightly less and more volume with the shape and atoms relaxed, at 0 K", "program": "dft", "known_error": "In our tests of r²SCAN on nine mostly stiff crystals without moments, the gap's dE/d ln V was on average 1.0 eV from the measured one and its dE/dP 7 meV per GPa, though a soft crystal's error per GPa can be many times that."}, "notes": ["The remaining notes are on the crystal's structure and ground state.", "The gap in r²SCAN+rVV10 is typically 20 to 30% too narrow, by our tests."], "caution": "The crystal's structure or ground state is in some doubt; see the notes after the results.", "values": {"gap_slope_with_pressure_meV_per_GPa": -40.4, "gap_slope_with_log_volume_eV": 2.08, "least_direct_gap_slope_with_log_volume_eV": 2.32, "hydrostatic_bulk_modulus_GPa": 51.6}, "structure": {"cell": {"a": 13.697, "b": 4.08, "c": 10.652, "beta": 131.17}, "sites": [["La", "4i", 0.2555, 0, 0.3609], ["La", "4i", 0.4365, 0, 0.1384], ["N", "4i", 0.349, 0, 0.6434], ["S", "2a", 0, 0, 0], ["S", "4i", 0.1597, 0, 0.7729]], "relaxed_in": "r²SCAN+rVV10", "starting_structure": "a calculated one from the Open Quantum Materials Database"}, "ground_state": {"method": "r²SCAN+rVV10", "program": "dft", "energy_above_hull_meV_per_atom": 15, "band_gap_eV": 1.61, "magnetic_order": "none"}, "notes_on_the_results": {"notes": ["With 2% less and more volume (steps of 0.02 in ln V), and the shape and atoms relaxed, the pressure changes by +0.95 and −1.12 GPa, which is a bulk modulus of 51.6 GPa. Each 1% of volume changes a by 0.42%, b by 0.19% and c by −0.08%, and the angles too.", "The r²SCAN+rVV10 gap changes by −39 meV when squeezed and by +45 meV when stretched, so dE/d ln V is 2.08 eV and dE/dP is −40.4 meV per GPa.", "The least direct gap changes by −42 meV when squeezed and by +51 meV when stretched, so its dE/d ln V is 2.32 eV and its dE/dP is −45.1 meV per GPa.", "The remaining notes are on the crystal's structure and ground state.", "The crystal lies 15 meV per atom above another structure of this formula, one from the Materials Project in space group Pnnm."]}, "run_times": {"this_property": ["r²SCAN+rVV10 relaxation in a fixed cell, 9 runs (9 atoms, 180 k-points): from 12 s (1 step) to 19 s (5 steps) on 16 vCPUs (AMD EPYC), summing to 2.4 min.", "r²SCAN+rVV10 single point with band energies (9 atoms, 48 k-points, bands at 62 k-points): 19 s on 4 vCPUs (AMD EPYC).", "r²SCAN+rVV10 single point with band energies, 2 runs (9 atoms, 48 k-points, bands at 62 k-points): 7 to 10 s each on 16 vCPUs (AMD EPYC).", "Together these used 43 vCPU-minutes."]}}